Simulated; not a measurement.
{"formula": "V5Te4", "space_group": "C2/m", "property": "orbital make-up of the electronic states", "method": {"name": "r²SCAN, with Löwdin's projections of the states", "program": "our DFT code", "known_error": "In our tests on 61 crystals, our DFT code and VASP agreed within 0.05 eV on a centre and 1 point on a share nine times in ten, but another choice of orbitals often changes a share by 10 to 60% of itself, and typically moves a centre by 0.1 eV, or by 0.3 for an early metal's d and 0.7 for a metal's p."}, "notes": ["Our DFT code projects the states on free atoms' orbitals, made orthogonal by Löwdin's method, and our own script averages over energy, so counts and shares are approximate.", "A shell's centre is the mean energy of the middle 80% of its filled states, over all its element's atoms, and its marks are the means around their 10% and 90% points. Its count includes its share of the bonds, so a formally empty shell has one too.", "Energies are from the Fermi level, and states are counted down to −17 eV. A shell may have gaps between its marks, so its centre is a mean and needn't be a level. Weight in a distant band can pull a mark far out, and the centre too.", "Densities of states are of both spins, and are converged to about 5%, except beside narrow peaks and in dips. Those at the Fermi level are averaged over about 0.1 eV, so beside a steep edge they take in its tail.", "The rest of the states lies in shells that aren't named, such as most elements' outer s, or in no orbital, as between the atoms. Most metals' empty p shells aren't projected on, so their neighbours' counts and shares take in part of that weight.", "These states are calculated without spin–orbit coupling, which would split Te 5p.", "The remaining notes are on the crystal's structure and ground state.", "r²SCAN can give a metal moments that are too large, or that the real one lacks, and can choose the wrong order.", "r²SCAN's large moments on V made several metals' volumes over 5% too large in our tests."], "caution": "The crystal's structure or ground state is in some doubt; see the notes after the results.", "structure": {"cell": {"a": 13.619, "b": 4.086, "c": 9.483, "beta": 131.37}, "sites": [["V", "2a", 0, 0, 0], ["V", "4i", 0.3179, 0, 0.7072], ["V", "4i", 0.4165, 0, 0.0709], ["Te", "4i", 0.0662, 0, 0.3487], ["Te", "4i", 0.2642, 0, 0.1874]], "relaxed_in": "r²SCAN", "starting_structure": "a calculated one from the Materials Project"}, "values": {"filled_shells": {"V 3d": {"electrons_per_atom": 3.9, "centre_eV": -2.0, "lower_mark_eV": -4.3, "upper_mark_eV": -0.9}, "Te 5s": {"electrons_per_atom": 1.8, "centre_eV": -12.27, "lower_mark_eV": -12.9, "upper_mark_eV": -9.6}, "Te 5p": {"electrons_per_atom": 4.5, "centre_eV": -3.96, "lower_mark_eV": -5.8, "upper_mark_eV": -1.9}}, "states_at_the_fermi_level_per_eV_per_atom": 0.024, "mean_states_per_eV_per_atom_in_ranges_from_the_fermi_level": {"−1.5 to 0 eV": 0.66, "−0.3 to 0 eV": 0.051, "0 to 0.3 eV": 0.096, "0 to 1.5 eV": 0.87}, "shares_at_the_fermi_level_percent": {"V 3d": 77, "Te 5p": 15, "Te 5s": 1, "the rest": 7}, "states_at_the_fermi_level_per_eV_per_atom_of_its_element": {"V 3d": 0.033, "Te 5s": 0.0, "Te 5p": 0.008}}, "ground_state": {"method": "r²SCAN", "program": "our DFT code", "energy_above_hull_meV_per_atom": 8, "magnetic_order": "antiferromagnetic"}, "notes_on_the_results": {"notes": ["Within 1.5 eV of the Fermi level the density of states, per eV and atom and averaged over about 0.1 eV, is highest (1.40) at +0.95 eV. Within 1.5 eV of the Fermi level it is lowest (0.021) at −0.05 eV.", "The remaining notes are on the crystal's structure and ground state.", "The crystal's relaxation began in space group I4/m with 9 atoms in the primitive cell, and didn't keep that symmetry.", "The ground state's bands, in r²SCAN, touch or overlap only slightly, and that functional can close a real gap."]}, "run_times": {"this_property": ["Our DFT code, r²SCAN single point with density of states (18 atoms, 144 k-points, 784-point k-mesh for the density of states, spin-polarised): 4.8 min on 16 vCPUs (Intel Xeon)."]}}